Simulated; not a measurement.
{"formula": "Co2MnSb", "space_group": "Fm-3m", "property": "optical response and colour of a metal", "method": {"name": "r²SCAN", "program": "dft", "known_error": "In our tests on 21 metals, its reflectance near 633 nm missed the measured one by 4 percentage points in the median, but by 19 to 28 in copper, TiN and AuAl₂, and in an earlier test by 38 in VN."}, "notes": ["The spectrum is that of independent particles, without local fields or spin–orbit coupling. The free electrons' damping isn't calculated, but taken as 0.1 eV. The transitions between bands are smeared by 0.1 eV, and their lifetimes, which would smooth peaks and dips, are left out.", "A reflectance is a flat surface's at normal incidence, and the colour is that of its mirror reflection in daylight. They and ε are means over polarisations. The film is free-standing and has that mean ε, and the sunlight is AM1.5G. The sphere is far smaller than the wavelength, and a value for a range is a mean over photon energy.", "These are the figures of the magnetic order that is given, and can change much with that order. The plasma energy and colour can be far off if the moments are false.", "The lowest plasmon is taken as the first energy at which ε₁ rises through zero with an ε₂ under 2, or under 5 if that zero is sharp. The strongest peak of energy loss can lie far higher.", "The remaining notes are on the crystal's structure and ground state.", "r²SCAN can give a metal moments that are too large, or that the real one lacks, and can choose the wrong order."], "values": {"unscreened_plasma_energy_of_free_electrons_eV": 5.23, "lowest_plasmon_eV": 1.26, "interband_onset_eV": null, "width_of_clear_window_above_plasmon_eV": 0.12, "reflectance_percent": {"450 nm": 52, "550 nm": 51, "633 nm": 41, "650 nm": 39}, "permittivity_at_633_nm": {"ε1": 19, "ε2": 6.4}, "interband_ε2": {"0.5 eV": 7.1, "0.75 eV": 1.8, "1 eV": 0.67, "1.25 eV": 0.65, "1.5 eV": 1.7, "2 eV": 7.0, "3 eV": 29, "5 eV": 5.7}, "colour_CIELAB": {"L*": 75, "a*": -6, "b*": -3, "C*": 6}, "sunlight_absorbed_by_an_opaque_piece_percent": 50, "daylight_through_a_10_nm_film_percent": 22, "absorption_of_a_small_sphere_in_water_um2_per_um3": {"400 to 700 nm": 6.4, "700 to 1350 nm": 10}, "mean_interband_ε2_from_800_to_2500_nm": 1.7}, "structure": {"cell": {"a": 5.973}, "sites": [["Co", "8c", 0.25, 0.25, 0.25], ["Mn", "4a", 0, 0, 0], ["Sb", "4b", 0.5, 0.5, 0.5]], "relaxed_in": "r²SCAN", "starting_structure": "a calculated one from the Materials Project"}, "ground_state": {"method": "r²SCAN", "program": "dft", "energy_above_hull_meV_per_atom": 0, "magnetic_order": "ferromagnetic"}, "notes_on_the_results": {"notes": ["With the transitions between bands, the lowest plasmon lies at 1.26 eV, where the mean ε₁ rises through zero and ε₂, with the free electrons' part, is 2.0. With such a loss a zero counts only if its width is under a fifth of its energy, and this one's is 0.11 eV, which depends on the assumed damping.", "Up to 8 eV, the mean ε₂ of the transitions between bands has a local peak of 31 at 3.0 eV. It is already over 1 at 0.3 eV, the lowest energy that is looked at, so no onset is given. But it falls under 1 higher up. Counting only energies below 5 eV, it stays there longest from 0.87 eV, and that stretch ends at 1.38 eV. It stays under 1 from the plasmon up to 1.38 eV, which is a clear window of 0.12 eV.", "Between 0.5 and 5 eV, a small sphere of it in water absorbs with its most prominent peak at 1.17 eV, where its cross-section for each volume is 55 μm² per μm³ and ε is −3.5 + 2.3i. The sphere's plasmon needs ε₁ near −3.5 and a small ε₂."]}, "run_times": {"this_property": ["r²SCAN single point with independent-particle optics (4 atoms, 16×16×16 k-mesh, 33 empty bands, spin-polarised): 5.2 min on 4 vCPUs (Intel Xeon)."]}}